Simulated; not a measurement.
{"formula": "SiC", "space_group": "P6_3mc", "property": "second-order optical susceptibility", "method": {"name": "r²SCAN perturbation theory to third order, for the electrons at low frequency with the ions held", "program": "Our DFT code for the response and 0.2.0 for the crystal's structure, with our own scripts for the figures over directions", "known_error": "In our tests on 17 crystals with gaps over 1.5 eV in r²SCAN, a main entry was typically 15% from the one measured with infrared light and at worst 3 times it, in NaNO₂, and small entries were far rougher."}, "notes": ["The response has local fields but no excitons, and keeps r²SCAN's own gap, which is about 3.3 eV on its k-mesh, though a mesh can miss the band edges.", "d is half of χ⁽²⁾, in Voigt's notation with x along a and z along c. Symmetry, and Kleinman's at low frequency, gives the entries that aren't listed, and all change sign in the inverted crystal.", "A powder's d is Kurtz and Perry's root mean square over orientations, which ignores phase matching. The largest d is a size, without its sign.", "Miller's ratio is the powder's d over the cube of the mean linear susceptibility.", "The remaining notes are on the crystal's structure and ground state.", "The gap in r²SCAN is typically 20 to 30% too narrow, by our tests."], "caution": "The crystal's structure or ground state is in some doubt; see the notes after the results.", "structure": {"cell": {"a": 3.075, "c": 5.048}, "sites": [["Si", "2b", "1/3", "2/3", 0], ["C", "2b", "1/3", "2/3", 0.3758]], "relaxed_in": "r²SCAN", "starting_structure": "a measured one from the Crystallography Open Database"}, "values": {"powder_d_pm_per_V": 5.03, "largest_d_with_pump_and_harmonic_polarised_alike_pm_per_V": 5.58, "light_polarised_for_that_d": "at θ = 58° from z, at any φ", "d_pm_per_V": {"d31": -5.37, "d33": 3.75}, "refractive_indices_for_light_polarised": {"across c": 2.549, "along c": 2.614}, "miller_ratio_pm_per_V": 0.028}, "measured": ["Measured: refractive index 2.648 (at 546.1 nm, in the basal plane, minimum deviation).", "Measured: refractive index 2.6892 (2H, at 650.9 nm, along c, prism).", "Measured: refractive index 2.5513 (in the basal plane, Cauchy fit to minimum-deviation data).", "Measured: refractive index 2.7029 (at 601.6 nm, along c, 300 K, Cauchy fit to Powell's minimum-deviation data).", "Measured: refractive index 2.6173 (2H, at 650.9 nm, in the basal plane, prism).", "Measured: refractive index 2.6161 (along c, Cauchy fit to minimum-deviation data)."], "ground_state": {"method": "r²SCAN", "program": "our DFT code", "energy_above_hull_meV_per_atom": 0, "magnetic_order": "none"}, "notes_on_the_results": {"notes": ["The structure was relaxed with older ones.", "The remaining notes are on the crystal's structure and ground state.", "Another structure of this formula is level with the crystal within the error of its estimate. The estimate rests on a stored DFT result in VASP's r²SCAN, shifted by a fit to the scale of our DFT code's r²SCAN. Only the shift depends on a structure that a learned potential relaxed."]}, "run_times": {"this_property": ["Our DFT code, r²SCAN DFPT Raman tensors and χ⁽²⁾ with their ground state (4 atoms, 75 k-points, further k-points of its own for the field's response): 16 s on 16 vCPUs (Intel Xeon)."]}}